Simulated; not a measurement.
{"formula": "BaPb3Ti4O12", "space_group": "Pmm2", "property": "spin–orbit splittings at the band edges", "method": {"name": "r²SCAN with spin–orbit coupling", "program": "dft", "known_error": "In our tests on 11 semiconductors with no atom heavier than tellurium, r²SCAN's split-off energies were typically 5% under the measured ones (in Carrier and Wei, arXiv:cond-mat/0403409), while its gaps are usually too narrow, and its spin splittings have had only one test against measurement (Sakano et al., arXiv:1205.3005)."}, "notes": ["The bands, and so the gap, were made self-consistent with spin–orbit coupling, with no atom moved.", "Coordinates of k are in the reciprocal axes of the conventional cell.", "The remaining notes are on the crystal's structure and ground state.", "The gap in r²SCAN is typically 20 to 30% too narrow, by our tests."], "values": {"r²SCAN_gap_without_the_coupling_eV": 2.23, "r²SCAN_gap_with_the_coupling_eV": 2.21, "valence_top_at": "near k = (0.49, 0.48, 0)", "conduction_bottom_at": "Γ", "valence_spin_splitting_meV": 10, "valence_spin_splitting_coefficient_α_eV_Å": 0.3, "conduction_spin_splitting_meV": 0, "conduction_spin_splitting_coefficient_α_eV_Å": "under 0.05"}, "structure": {"cell": {"a": 3.892, "b": 15.553, "c": 4.315}, "sites": [["Ba", "1a", 0, 0, 0.0031], ["Pb", "1b", 0, 0.5, 0.0737], ["Pb", "2g", 0, 0.252, 0.0759], ["Ti", "2h", 0.5, 0.1264, 0.5241], ["Ti", "2h", 0.5, 0.3756, 0.5282], ["O", "1c", 0.5, 0, 0.4686], ["O", "1d", 0.5, 0.5, 0.4341], ["O", "2g", 0, 0.1274, 0.4477], ["O", "2g", 0, 0.3759, 0.4362], ["O", "2h", 0.5, 0.126, 0.9339], ["O", "2h", 0.5, 0.2516, 0.433], ["O", "2h", 0.5, 0.3756, 0.9336]], "relaxed_in": "r²SCAN", "starting_structure": "a guess, made by putting other elements into another crystal's structure, and relaxing or resizing it with learned potentials"}, "ground_state": {"method": "r²SCAN", "program": "dft", "energy_above_hull_meV_per_atom": 4, "magnetic_order": "none"}, "notes_on_the_results": {"notes": ["Without the coupling, neither edge is a threefold level that lies clear of the other bands, so no split-off energy is given.", "Spins at the valence edge: the band's two branches lie 10 meV apart. The edge lies 0.019 Å⁻¹ from the zone-boundary point k = (0.5, 0.5, 0), where time reversal makes them meet, and 2.2 meV higher than the band there. Near that point they part by 2αk, with a linear coefficient α of 0.30 eV Å along [1 0 0] and next to nothing across it. The spins keep mostly to one axis, along [0 1 0]. Their component along it makes up 100% of their squared length, with each direction of k weighted by its splitting squared. Rashba's pattern makes up 56% of the spins' squared length, with the same weights.", "Spins at the conduction edge: the band's two branches lie within 1 meV of each other. Near Γ they have no splitting that is linear in k, or one with a coefficient under 0.05 eV Å. The fit gives about 0.007, which is too small to be resolved here."]}, "run_times": {"this_property": ["r²SCAN+SOC single point with band energies (20 atoms, 32 k-points, with a search for the band edges over many further k-points): 40 s on 16 vCPUs (AMD EPYC)."]}}